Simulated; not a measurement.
{"formula": "C16H17NO5S", "space_group": "P-1", "property": "effective masses", "method": {"name": "r²SCAN+rVV10 without spin–orbit coupling or phonons, as the bare bands' conductivity masses, averaged over each edge's carriers at 300 K", "program": "The DFT code and BoltzTraP2 26.3.1"}, "notes": ["A carrier's mass is the harmonic mean over directions.", "The distance to the next band is the least at one k-point, among the states within 0.1 eV of the edge.", "A density-of-states mass gives the effective density of states at 300 K, and can lie under the conductivity mass where a band isn't parabolic.", "Values are capped at 50 mₑ. A heavier mass is only rough, and the interpolation's noise can make it far too light.", "Coordinates of k are in the reciprocal axes of the conventional cell.", "The remaining notes are on the crystal's structure and ground state.", "In a crystal of molecules, the gap in r²SCAN+rVV10 was typically 35 to 45% narrower than by G₀W₀ in our tests."], "caution": "The crystal's structure or ground state is in some doubt; see the notes after the results.", "values": {"electron_mass_mₑ": 43, "electron_masses_by_direction_mₑ": {"at 10° from b": 20, "at 12° from [111]": "over 50", "at 21° from [10−1]": "over 50"}, "electron_density_of_states_mass_mₑ": 13, "effective_density_of_conduction_states_at_300_K_per_cm3": 1.2e+21, "conduction_bottom_at": "zone-boundary point k = (0, 0.5, −0.5)", "distance_to_the_next_conduction_band_eV": 0.11, "hole_mass_mₑ": 11, "hole_masses_by_direction_mₑ": {"at 7° from [1−10]": 4.4, "at 10° from [110]": 20, "at 2° from the normal to the ab plane": "over 50"}, "hole_density_of_states_mass_mₑ": 7.3, "effective_density_of_valence_states_at_300_K_per_cm3": 4.9e+20, "valence_top_at": "Γ", "distance_to_the_next_valence_band_eV": 0.12}, "structure": {"cell": {"a": 8.055, "b": 8.479, "c": 12.553, "alpha": 101.74, "beta": 105.89, "gamma": 101.29}, "sites": [["C", "2i", 0.0185, 0.1817, 0.1133], ["C", "2i", 0.018, 0.2561, 0.0243], ["C", "2i", 0.1414, 0.7181, 0.0373], ["C", "2i", 0.1363, 0.8706, 0.8602], ["C", "2i", 0.1197, 0.381, 0.7706], ["C", "2i", 0.2071, 0.4744, 0.7018], ["C", "2i", 0.1801, 0.1017, 0.4248], ["C", "2i", 0.2349, 0.279, 0.4196], ["C", "2i", 0.2599, 0.4143, 0.524], ["C", "2i", 0.2936, 0.8418, 0.9216], ["C", "2i", 0.2978, 0.7633, 0.0097], ["C", "2i", 0.2544, 0.316, 0.324], ["C", "2i", 0.2869, 0.907, 0.5218], ["C", "2i", 0.3058, 0.4784, 0.3116], ["C", "2i", 0.3783, 0.946, 0.6494], ["C", "2i", 0.4649, 0.7231, 0.0712], ["H", "2i", -0.0202, 0.3166, 0.722], ["H", "2i", 0.1451, 0.6597, 0.1069], ["H", "2i", 0.1391, 0.5665, 0.675], ["H", "2i", 0.1321, 0.9296, 0.7908], ["H", "2i", 0.1257, 0.4704, 0.8486], ["H", "2i", 0.1432, 0.8518, 0.4961], ["H", "2i", 0.1407, 0.293, 0.005], ["H", "2i", 0.1885, 0.2885, 0.7948], ["H", "2i", 0.3484, 0.5386, 0.7477], ["H", "2i", 0.3135, 0.0243, 0.6952], ["H", "2i", 0.3698, 0.8304, 0.6753], ["H", "2i", 0.346, 0.8286, 0.4716], ["H", "2i", 0.4144, 0.8774, 0.9], ["H", "2i", 0.4437, 0.5874, 0.0536], ["H", "2i", 0.4998, 0.7699, 0.1642], ["H", "2i", 0.5192, 1.0128, 0.673], ["H", "2i", 0.4238, 0.2262, 0.9564], ["O", "2i", 0.0308, 0.0107, 0.3742], ["O", "2i", 0.1958, 0.3522, 0.5979], ["O", "2i", 0.3159, 0.0671, 0.4931], ["O", "2i", 0.3257, 0.5608, 0.5366], ["O", "2i", 0.3625, 0.2127, 0.1458], ["N", "2i", 0.3477, 0.6025, 0.2885], ["S", "2i", 0.2233, 0.1496, 0.1948]], "relaxed_in": "r²SCAN+rVV10", "starting_structure": "a measured one from the Crystallography Open Database"}, "ground_state": {"method": "r²SCAN+rVV10", "program": "dft", "energy_above_hull_meV_per_atom": 260, "magnetic_order": "none"}, "notes_on_the_results": {"notes": ["Electrons, whose edge lies at the zone-boundary point k = (0, 0.5, −0.5): 20.3 mₑ at 10° from b, 59 at 12° from [111] and 370 at 21° from [10−1], with a harmonic mean of 43.5. Their density-of-states mass, with all bands and valleys, is 13.1 mₑ. At the edge's own wavevector, the next band lies 0.16 eV higher. Among the states within 0.1 eV of the edge, that vertical distance falls to about 0.11 eV.", "Holes, whose edge lies at Γ: 4.42 mₑ at 7° from [1−10], 20.0 at 10° from [110] and 110 at 2° from the normal to the ab plane, with a harmonic mean of 10.5. Their density-of-states mass, with all bands and valleys, is 7.25 mₑ. At the edge's own wavevector, the next band lies 0.26 eV lower. Among the states within 0.1 eV of the edge, that vertical distance falls to about 0.12 eV.", "The remaining notes are on the crystal's structure and ground state.", "The crystal's relaxation moved far from the starting structure.", "Its volume ends 8% smaller than in the measured structure from which it began. The calculation leaves out thermal and zero-point expansion."], "on_the_method": {"known_error": "We have no test on crystals of molecules or on bands as narrow as its electrons' and holes', whose masses depend strongly on the functional, and whose real carriers often hop as small polarons."}}, "run_times": {"this_property": ["r²SCAN+rVV10 single point with band energies, 4 runs (80 atoms, 18 k-points): from 34 s (bands at 38 k-points) to 2.5 min (bands at 320 k-points) on 16 vCPUs, summing to 6.0 min.", "BoltzTraP2, band interpolation and Boltzmann transport (80 atoms, 5 bands, 198 irreducible k-points): 2 s on 4 vCPUs (Intel Xeon).", "Together these used 96 vCPU-minutes."]}}